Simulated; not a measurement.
{"formula": "Ca2Ni4Ga3Ge", "space_group": "P-4m2", "property": "magnetic moments under pressure", "method": {"name": "r²SCAN, from cells of slightly less and more volume with the shape and atoms relaxed, at 0 K", "program": "dft", "known_error": "In our tests of r²SCAN on three strongly magnetic metals, the net moment's fall with pressure was within 12% of the measured one in two of them, but three times too small in YFe₂, and in 29 crystals whose d ln m/d ln V was 1 or more, another meta-GGA found no magnetic order in half, and typically differed by a factor of two in the rest."}, "caution": "The crystal's structure or ground state is in some doubt; see the notes after the results.", "values": {"log_moment_slope_with_log_volume": 1.92, "hydrostatic_bulk_modulus_GPa": 97.9}, "structure": {"cell": {"a": 4.127, "c": 9.599}, "sites": [["Ca", "2g", 0, 0.5, 0.2473], ["Ni", "1a", 0, 0, 0], ["Ni", "1b", 0.5, 0.5, 0], ["Ni", "2g", 0, 0.5, 0.6271], ["Ga", "1c", 0.5, 0.5, 0.5], ["Ga", "2g", 0, 0.5, 0.8762], ["Ge", "1d", 0, 0, 0.5]], "relaxed_in": "r²SCAN", "starting_structure": "a calculated one from the Alexandria database"}, "ground_state": {"method": "r²SCAN", "program": "dft", "energy_above_hull_meV_per_atom": 59, "magnetic_order": "ferromagnetic"}, "notes_on_the_results": {"notes": ["With 2% less and more volume (steps of 0.02 in ln V), and the shape and atoms relaxed, in the same magnetic order, the pressure changes by +2.04 and −1.87 GPa, which is a bulk modulus of 97.9 GPa. Each 1% of volume changes a by 0.40% and c by 0.19%.", "The integral of the spin density's size, which is 0.06 μB per atom, changes by −3.64% when squeezed and by +4.04% when stretched, so d ln m/d ln V is 1.92. The net moment changes by −0.016 and +0.019 μB per formula unit.", "The remaining notes are on the crystal's structure and ground state.", "DFT often gives a metal weak moments that the real one lacks, so this one's may not be real."]}, "run_times": {"this_property": ["r²SCAN relaxation in a fixed cell, 7 runs (10 atoms, 576 k-points, spin-polarised): from 25 s (2 steps) to 2.0 min (3 steps) on 16 vCPUs, summing to 6.4 min."]}}